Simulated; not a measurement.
{"series": "XPS lines: F in place of O at the interface, for amorphous Al₂O₃ between electrodes, by the electrode", "what_changes": "the electrode. The atom with the hole differs too, as each member says", "about": "These values are gathered from the members' own records, and the series may have further members that aren't given here. A pair of members is compared in the methods that have both. The methods disagree on it if two put it in opposite orders, each by more than any stated margin, and it's otherwise too close to tell if one is within that margin. Signs are counted likewise. A percentage is null where the mean size is within the margin. Agreement between methods doesn't show that they're right.", "quantities": [{"quantity": "the change that the defect makes in an atom's Al 2p binding energy, in eV", "methods_and_checks": ["XPS binding energies by ΔSCF in VASP 6.6.1, with plane waves to 420 eV and PAW potentials, in the meta-GGA r²SCAN, the meta-GGA LAK and the GGA PBEsol, each self-consistent. A binding energy is the total energy with one core electron taken from one atom, less the ground state's, with the atoms held. The valence electrons relax about the hole. The hole is spherical and has no spin, and the other core electrons are frozen, so there are no multiplets, spin–orbit splittings, satellites or widths. The structures were relaxed beforehand in our DFT code's r²SCAN. The runs have the one k-point (¼, ¼, 0), 0.2 eV of Gaussian smearing and no spin. The electron goes to the Fermi level, so the cell stays neutral. The hole's periodic images are removed by this study's own model of a Gaussian charge between grounded plates, with the oxide's calculated optical permittivity. The metal's electrons screen the hole, partly on its own atom, whose gain is counted in the bands within about 1 eV of the Fermi level. Holes are made only in the metal and within about 5.5 Å of it, since in so small a cell a further one and its images can pull the oxide's conduction band down to the Fermi level. The defect has the lowest form that a search found near its site, from starts that were built by rule or proposed by learned potentials. It's named as it was built, and its bonds show what it became. Only a few of the added and near atoms have a hole. Most near ones were picked for a bond to an added atom or for the largest change of their potential in our DFT code, so they aren't typical. The Fermi level sets its charge. Its own images are removed by that model too, with the static permittivity and a charge that is fitted to the far atoms' levels. Each binding energy is calculated as a difference from the same line in a gas, and put on an absolute scale by the measured Al 2p at 79.33 eV in Al(C₅H₇O₂)₃ (as given in Schaaf, Lawrence Berkeley Laboratory preprint LBL-4176, 1975, on an old scale that is probably about 0.2 eV low). A shift uses no measured value. Against measurements, this study's HSE06 values (r²SCAN's at metals) were off on average by 0.32 eV (28.4%) in 55 shifts of atoms at interfaces or defects (with the right sign in 50 of the 51 of 0.3 eV or more), 0.33 eV (12.1%) in 16 shifts between layers (with the right sign in 16 of the 16 of 0.3 eV or more) and 0.42 eV (42% of a typical shift of 1 eV) in 38 lines counted from another element's or from a metal's Fermi level. Our marks are 25% with nine right signs in ten for each of the first two groups, and 0.5 eV for the third. By those, the first misses. Without GeO₂'s values, whose miss led us to change Ge's PAW file, the first group was 0.29 eV (26.6%) off, and the first misses. 49 more measured values have no calculated one. A measured peak's assignment to a bonding is itself often inferred, and some were measured on another shell, as Ga's and Ge's 3d. As a test of the frozen core, HSE06's shifts between gas molecules were set against all-electron ΔSCF in PySCF: Al 2p was, on average over 2 shifts, 0.15 eV (12%) off. Each value is one atom's, in one small model, and atoms of one bonding differ by a few tenths of an eV in a glass. The core is frozen but for the hole."], "members": [{"member": "TaN(001) with 4.8 more O per nm²: F in place of O (built at O190), 2.1 Å into the amorphous Al₂O₃ from the electrode's outer plane at interface 1: Al217, bonded to the added F, with bonds to five O and one F", "r²SCAN": 0.5, "LAK": 0.52, "PBEsol": 0.47}, {"member": "W(110) with 6.2 more O per nm²: F in place of O (built at O244), 1.8 Å into the amorphous Al₂O₃ from the electrode's outer plane at interface 1: Al141, bonded to the added F, with bonds to four O and one F", "note": "With the defect, F260 lies 1.9 Å from the site of O244, on which it was put; 4 bonds beyond the defect's own atoms have formed or broken, so the changes include a rearrangement of the stack.", "r²SCAN": 0.04, "LAK": 0.05, "PBEsol": 0.03}], "agreement": {"margin": 0.1, "all methods": {"on_each_member's_sign": {"agree": 1, "disagree": 0, "too_close_to_tell": 1}, "on_each_pair's_order": {"agree": 1, "disagree": 0}}, "LAK against r²SCAN": {"on_each_member's_sign": {"agree": 1, "disagree": 0, "too_close_to_tell": 1}, "on_each_pair's_order": {"agree": 1, "disagree": 0}, "mean_difference": 0.015, "mean_absolute_difference_as_percent_of_the_mean_size": 5.6, "mean_absolute_difference_in_changes_between_members_as_percent_of_their_mean_size": 2.2}, "PBEsol against r²SCAN": {"on_each_member's_sign": {"agree": 1, "disagree": 0, "too_close_to_tell": 1}, "on_each_pair's_order": {"agree": 1, "disagree": 0}, "mean_difference": -0.02, "mean_absolute_difference_as_percent_of_the_mean_size": 7.4, "mean_absolute_difference_in_changes_between_members_as_percent_of_their_mean_size": 4.3}}}, {"quantity": "the added atom's F 1s binding energy from the Fermi level, in eV", "methods_and_checks": ["XPS binding energies by ΔSCF in VASP 6.6.1, with plane waves to 420 eV and PAW potentials, in the meta-GGA r²SCAN, the meta-GGA LAK and the GGA PBEsol, each self-consistent. A binding energy is the total energy with one core electron taken from one atom, less the ground state's, with the atoms held. The valence electrons relax about the hole. The hole is spherical and has no spin, and the other core electrons are frozen, so there are no multiplets, spin–orbit splittings, satellites or widths. The structures were relaxed beforehand in our DFT code's r²SCAN. The runs have the one k-point (¼, ¼, 0), 0.2 eV of Gaussian smearing and no spin. The electron goes to the Fermi level, so the cell stays neutral. The hole's periodic images are removed by this study's own model of a Gaussian charge between grounded plates, with the oxide's calculated optical permittivity. The metal's electrons screen the hole, partly on its own atom, whose gain is counted in the bands within about 1 eV of the Fermi level. Holes are made only in the metal and within about 5.5 Å of it, since in so small a cell a further one and its images can pull the oxide's conduction band down to the Fermi level. The defect has the lowest form that a search found near its site, from starts that were built by rule or proposed by learned potentials. It's named as it was built, and its bonds show what it became. Only a few of the added and near atoms have a hole. Most near ones were picked for a bond to an added atom or for the largest change of their potential in our DFT code, so they aren't typical. The Fermi level sets its charge. Its own images are removed by that model too, with the static permittivity and a charge that is fitted to the far atoms' levels. Each binding energy is calculated as a difference from the same line in a gas, and put on an absolute scale by the measured F 1s at 694.23 eV in HF (as given in Huang, J. Chem. Theory Comput., 20, 7990, 2024). A shift uses no measured value. Against measurements, this study's HSE06 values (r²SCAN's at metals) were off on average by 0.32 eV (28.4%) in 55 shifts of atoms at interfaces or defects (with the right sign in 50 of the 51 of 0.3 eV or more), 0.33 eV (12.1%) in 16 shifts between layers (with the right sign in 16 of the 16 of 0.3 eV or more) and 0.42 eV (42% of a typical shift of 1 eV) in 38 lines counted from another element's or from a metal's Fermi level. Our marks are 25% with nine right signs in ten for each of the first two groups, and 0.5 eV for the third. By those, the first misses. Without GeO₂'s values, whose miss led us to change Ge's PAW file, the first group was 0.29 eV (26.6%) off, and the first misses. 49 more measured values have no calculated one. A measured peak's assignment to a bonding is itself often inferred, and some were measured on another shell, as Ga's and Ge's 3d. As a test of the frozen core, HSE06's shifts between gas molecules were set against all-electron ΔSCF in PySCF: F 1s was, on average over 9 shifts, 0.05 eV (3%) off, mostly too large. Each value is one atom's, in one small model, and atoms of one bonding differ by a few tenths of an eV in a glass. The core is frozen but for the hole."], "members": [{"member": "TaN(001) with 4.8 more O per nm²: F in place of O (built at O190), 2.1 Å into the amorphous Al₂O₃ from the electrode's outer plane at interface 1: F328, added, with bonds to one Al and one Ta", "r²SCAN": 686.34, "LAK": 686.54, "PBEsol": 686.24}, {"member": "W(110) with 6.2 more O per nm²: F in place of O (built at O244), 1.8 Å into the amorphous Al₂O₃ from the electrode's outer plane at interface 1: F260, added, with bonds to one Al and one W", "note": "With the defect, F260 lies 1.9 Å from the site of O244, on which it was put; 4 bonds beyond the defect's own atoms have formed or broken, so the changes include a rearrangement of the stack.", "r²SCAN": 685.63, "LAK": 685.68, "PBEsol": 685.66}], "agreement": {"margin": 0.1, "all methods": {"on_each_member's_sign": {"agree": 2, "disagree": 0}, "on_each_pair's_order": {"agree": 1, "disagree": 0}}, "LAK against r²SCAN": {"on_each_member's_sign": {"agree": 2, "disagree": 0}, "on_each_pair's_order": {"agree": 1, "disagree": 0}, "mean_difference": 0.125, "mean_absolute_difference_as_percent_of_the_mean_size": 0.0, "mean_absolute_difference_in_changes_between_members_as_percent_of_their_mean_size": 21.1}, "PBEsol against r²SCAN": {"on_each_member's_sign": {"agree": 2, "disagree": 0}, "on_each_pair's_order": {"agree": 1, "disagree": 0}, "mean_difference": -0.035, "mean_absolute_difference_as_percent_of_the_mean_size": 0.0, "mean_absolute_difference_in_changes_between_members_as_percent_of_their_mean_size": 18.3}}}, {"quantity": "the change that the defect makes in an atom's O 1s binding energy, in eV", "methods_and_checks": ["XPS binding energies by ΔSCF in VASP 6.6.1, with plane waves to 420 eV and PAW potentials, in the meta-GGA r²SCAN, the meta-GGA LAK and the GGA PBEsol, each self-consistent. A binding energy is the total energy with one core electron taken from one atom, less the ground state's, with the atoms held. The valence electrons relax about the hole. The hole is spherical and has no spin, and the other core electrons are frozen, so there are no multiplets, spin–orbit splittings, satellites or widths. The structures were relaxed beforehand in our DFT code's r²SCAN. The runs have the one k-point (¼, ¼, 0), 0.2 eV of Gaussian smearing and no spin. The electron goes to the Fermi level, so the cell stays neutral. The hole's periodic images are removed by this study's own model of a Gaussian charge between grounded plates, with the oxide's calculated optical permittivity. The metal's electrons screen the hole, partly on its own atom, whose gain is counted in the bands within about 1 eV of the Fermi level. Holes are made only in the metal and within about 5.5 Å of it, since in so small a cell a further one and its images can pull the oxide's conduction band down to the Fermi level. The defect has the lowest form that a search found near its site, from starts that were built by rule or proposed by learned potentials. It's named as it was built, and its bonds show what it became. Only a few of the added and near atoms have a hole. Most near ones were picked for a bond to an added atom or for the largest change of their potential in our DFT code, so they aren't typical. The Fermi level sets its charge. Its own images are removed by that model too, with the static permittivity and a charge that is fitted to the far atoms' levels. Each binding energy is calculated as a difference from the same line in a gas, and put on an absolute scale by the measured O 1s at 539.9 eV in H₂O (as given in Huang, J. Chem. Theory Comput., 20, 7990, 2024). A shift uses no measured value. Against measurements, this study's HSE06 values (r²SCAN's at metals) were off on average by 0.32 eV (28.4%) in 55 shifts of atoms at interfaces or defects (with the right sign in 50 of the 51 of 0.3 eV or more), 0.33 eV (12.1%) in 16 shifts between layers (with the right sign in 16 of the 16 of 0.3 eV or more) and 0.42 eV (42% of a typical shift of 1 eV) in 38 lines counted from another element's or from a metal's Fermi level. Our marks are 25% with nine right signs in ten for each of the first two groups, and 0.5 eV for the third. By those, the first misses. Without GeO₂'s values, whose miss led us to change Ge's PAW file, the first group was 0.29 eV (26.6%) off, and the first misses. 49 more measured values have no calculated one. A measured peak's assignment to a bonding is itself often inferred, and some were measured on another shell, as Ga's and Ge's 3d. Of the shifts in the first two groups, O's 12 were 0.50 eV (32.1%) off. As a test of the frozen core, HSE06's shifts between gas molecules were set against all-electron ΔSCF in PySCF: O 1s was, on average over 15 shifts, 0.02 eV (1%) off. Each value is one atom's, in one small model, and atoms of one bonding differ by a few tenths of an eV in a glass. The core is frozen but for the hole."], "members": [{"member": "TaN(001) with 4.8 more O per nm²: F in place of O (built at O190), 2.1 Å into the amorphous Al₂O₃ from the electrode's outer plane at interface 1: O197, 2.6 Å from the defect's centre, with bonds to three Al", "r²SCAN": 0.31, "LAK": 0.33, "PBEsol": 0.3}, {"member": "W(110) with 6.2 more O per nm²: F in place of O (built at O244), 1.8 Å into the amorphous Al₂O₃ from the electrode's outer plane at interface 1: O121, 2.4 Å from the defect's centre, with bonds to three Al", "note": "With the defect, F260 lies 1.9 Å from the site of O244, on which it was put; 4 bonds beyond the defect's own atoms have formed or broken, so the changes include a rearrangement of the stack.", "r²SCAN": -0.49, "LAK": -0.51, "PBEsol": -0.41}], "agreement": {"margin": 0.1, "all methods": {"on_each_member's_sign": {"agree": 2, "disagree": 0}, "on_each_pair's_order": {"agree": 1, "disagree": 0}}, "LAK against r²SCAN": {"on_each_member's_sign": {"agree": 2, "disagree": 0}, "on_each_pair's_order": {"agree": 1, "disagree": 0}, "mean_difference": 0.0, "mean_absolute_difference_as_percent_of_the_mean_size": 5.0, "mean_absolute_difference_in_changes_between_members_as_percent_of_their_mean_size": 5.0}, "PBEsol against r²SCAN": {"on_each_member's_sign": {"agree": 2, "disagree": 0}, "on_each_pair's_order": {"agree": 1, "disagree": 0}, "mean_difference": 0.035, "mean_absolute_difference_as_percent_of_the_mean_size": 11.3, "mean_absolute_difference_in_changes_between_members_as_percent_of_their_mean_size": 11.3}}}]}